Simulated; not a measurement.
{"formula": "TlZnPO4", "space_group": "P2_1", "property": "Pockels effect", "method": {"name": "r²SCAN perturbation theory for χ⁽²⁾, the Raman tensors, the Born charges and the vibrations at Γ, in a clamped cell at 0 K and at low optical frequency", "program": "The DFT code, with our own scripts for combining those by Veithen, Gonze and Ghosez's formula", "known_error": "In our tests on ten bulk crystals with gaps over 1.5 eV in r²SCAN, a main entry was typically 16% from the measured one and 0.6 to 1.3 times it, but three or four times off against films of AlN and GaN, and other entries were rougher."}, "notes": ["r is in Voigt's notation, with x, y and z along a, b and c. Symmetry gives the entries that aren't listed, and all change sign in the inverted crystal.", "Each largest value is over all polarisations of the light and directions of the field. The field's sense, which isn't given, is the one that makes r positive, and its parts' signs follow that.", "A field E changes the refractive index n by −n³rE/2.", "The electrons' and the ions' parts are given for the six largest entries only.", "r²SCAN can make the gap of an oxide of Zn far too narrow and the electrons' response too large, as in our tests it made ZnO's d₃₃ three times what Zu et al. (arXiv:2304.14532) measured.", "The tests that give the known error had no compound of Tl.", "The values leave out spin–orbit coupling.", "The remaining notes are on the crystal's structure and ground state.", "The gap in r²SCAN is typically 20 to 30% too narrow, by our tests.", "With spin–orbit coupling a gap in r²SCAN is usually too narrow, so it needn't be nearer the real one than the gap without."], "values": {"largest_r_pm_per_V": 1.91, "largest_n3r_pm_per_V": 11.4, "largest_n3r_over_the_permittivity_along_the_field_pm_per_V": 0.85, "of_the_largest_r": {"light_polarised": "along b", "field": "along b", "electrons_part_pm_per_V": 0.98, "ions_part_pm_per_V": 0.94, "clamped_permittivity_along_the_field": 14.9, "vibrations_that_give_most": [{"frequency_cm-1": 59, "part_pm_per_V": 1.31, "kinetic_energy": "40% on Tl, 28% on O and 23% on Zn"}, {"frequency_cm-1": 65, "part_pm_per_V": -0.47, "kinetic_energy": "33% on O, 30% on Tl, 25% on Zn and 11% on P"}]}, "of_the_largest_n3r_over_the_permittivity": {"light_polarised": "at θ = 57° from z and φ = 86° from x", "field": "at θ = 26° from z and φ = −60° from x", "refractive_index": 1.811, "r_pm_per_V": 1.58, "electrons_part_pm_per_V": 0.57, "ions_part_pm_per_V": 1.01, "clamped_permittivity_along_the_field": 11.0, "vibrations_that_give_most": [{"frequency_cm-1": 68, "part_pm_per_V": 0.37, "kinetic_energy": "46% on Tl, 24% on Zn and 22% on O"}, {"frequency_cm-1": 59, "part_pm_per_V": 0.31, "kinetic_energy": "40% on Tl, 28% on O and 23% on Zn"}]}, "r_pm_per_V": {"r22": -1.91, "r43": 1.3, "r32": 1.15, "r41": 0.61, "r12": 0.57, "r52": -0.46, "r61": 0.24, "r63": -0.06}, "electrons_parts_pm_per_V": {"r22": -0.98, "r43": 0.46, "r32": 0.46, "r41": -0.1, "r12": 0.27, "r52": -0.1}, "ions_parts_pm_per_V": {"r22": -0.94, "r43": 0.84, "r32": 0.69, "r41": 0.71, "r12": 0.3, "r52": -0.36}, "refractive_indices_for_light_polarised": {"along b": 1.81, "at θ = 72° from z and φ = 180° from x": 1.81, "at θ = 18° from z and φ = 0° from x": 1.811}}, "structure": {"cell": {"a": 8.756, "b": 5.48, "c": 8.774, "beta": 90.91}, "sites": [["Tl", "2a", 0.0022, 0, 0.1888], ["Tl", "2a", 0.4953, 0.5201, 0.6809], ["Zn", "2a", 0.1731, 0.0118, 0.5975], ["Zn", "2a", 0.3286, 0.4863, 0.0742], ["P", "2a", 0.1912, 0.5118, 0.4005], ["P", "2a", 0.3072, 0.9891, 0.9316], ["O", "2a", 0.0321, 0.492, 0.3234], ["O", "2a", 0.2012, 0.3554, 0.5464], ["O", "2a", 0.2191, 0.7803, 0.0105], ["O", "2a", 0.2199, 0.23, 0.9583], ["O", "2a", 0.2264, 0.7809, 0.44], ["O", "2a", 0.3128, 0.4193, 0.2887], ["O", "2a", 0.3206, 0.9357, 0.7601], ["O", "2a", 0.467, 0.0111, 0.0063]], "relaxed_in": "r²SCAN", "starting_structure": "a calculated one from the Materials Project"}, "ground_state": {"method": "r²SCAN", "program": "dft", "energy_above_hull_meV_per_atom": 0, "magnetic_order": "none"}, "notes_on_the_results": {"notes": ["The electrons' response keeps r²SCAN's own gap, which is about 4.4 eV on its k-mesh, though a mesh can miss the band edges. The cell is clamped, as above its acoustic resonances, so the part that a piezoelectric strain adds is left out.", "An assumed error of 0.06 eV/Å² in the force constants could change the largest r by about 0.36 pm/V.", "The product n³r is largest for about the same light and field as r.", "An assumed error of 0.06 eV/Å² in the force constants could change the r in the largest n³r over the permittivity by about 0.22 pm/V."]}, "run_times": {"this_property": ["r²SCAN DFPT Raman tensors and χ⁽²⁾ with their ground state (28 atoms, 12 k-points, 36-point k-mesh for the density and further k-points of its own for the field's response): 3.6 min on 16 vCPUs (Intel Xeon).", "r²SCAN DFPT Γ-point phonons, permittivity and Born charges with their ground state (28 atoms, 24 k-points, further k-points of its own for the field's response): 2.2 min on 16 vCPUs (Intel Xeon).", "Together these used 94 vCPU-minutes."]}}